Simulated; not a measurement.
{"formula": "KTlHgSe2", "space_group": "Pccm", "property": "relaxed structure and formation energy", "method": {"name": "r²SCAN+rVV10", "program": "our DFT code"}, "notes": ["A learned potential took the relaxation's first steps, and DFT finished it. No distortion of lower symmetry was looked for, except any that an order of spins or orbitals brings, so the crystal may be unstable against one.", "The values with spin–orbit coupling rest on a further run, with no atom moved. All the others leave it out. In our tests on six compounds, our DFT code and VASP differed by 0.01 eV per atom on average in the coupling's effect on the formation energy.", "The hull is built from a list of measured and predicted phases of these elements, in the same method. Most of those were relaxed by a learned potential and then loosely by DFT, which in a few left the potential's cell as it was.", "Without spin–orbit coupling, which lowers free atoms of Tl, Pb, Bi and Po, the cohesive energy is too high.", "Our list of phases has no other structure of this formula, so none was compared.", "The gap in r²SCAN+rVV10 is typically 20 to 30% too narrow, by our tests.", "With spin–orbit coupling a gap in r²SCAN+rVV10 is usually too narrow, so it needn't be nearer the real one than the gap without."], "values": {"formation_energy_eV_per_atom": -0.564, "energy_above_hull_meV_per_atom": 128, "cohesive_energy_eV_per_atom": 2.45, "band_gap_eV": 1.71, "gap_is_direct": false, "least_direct_gap_eV": 1.76, "density_g_per_cm3": 4.82, "volume_Å3_per_atom": 41.5, "magnetic_order": "none", "formation_energy_with_spin_orbit_eV_per_atom": -0.545, "band_gap_with_spin_orbit_eV": 1.59, "least_direct_gap_with_spin_orbit_eV": 1.64, "dimensions_of_bonding": 3, "is_polar": false, "nearest_neighbours_Å": {"Hg–Se": 2.44, "K–Se": 3.26, "Tl–Se": 3.26}, "neighbours": {"K": "4 Se at 3.26 Å [KSe₄ tetrahedron, angles 100 to 119°]", "Tl": "4 Se at 3.26 Å [TlSe₄ tetrahedron, angles 100 to 116°]", "Hg": "2 Se at 2.44 Å (180° apart)", "Se": "1 Hg at 2.44 Å, 2 Tl at 3.26 Å and 2 K at 3.26 Å"}, "shortest_distances_of_other_pairs_Å": {"Tl–Hg": 3.97}, "lowest_mixture_of_other_formulas": [{"formula": "K2Hg3Se4", "space_group": "Pbcn", "share_of_atoms": 0.45, "formation_energy_eV_per_atom": -0.702, "structure_is_from": "the Materials Project"}, {"formula": "Tl2Se", "space_group": "P3", "share_of_atoms": 0.3, "formation_energy_eV_per_atom": -0.424, "structure_is_by_analogy": true}, {"formula": "K2HgSe2", "space_group": "Pbam", "share_of_atoms": 0.25, "formation_energy_eV_per_atom": -0.997, "structure_is_from": "our own calculations"}], "energy_above_that_mixture_meV_per_atom": 128}, "structure": {"cell": {"a": 6.747, "b": 7.366, "c": 8.35}, "sites": [["K", "2e", 0, 0, 0.25], ["Tl", "2h", 0.5, 0.5, 0.25], ["Hg", "2c", 0, 0.5, 0], ["Se", "4q", 0.2433, 0.2556, 0]], "relaxed_in": "r²SCAN+rVV10", "before_relaxation": {"source": "a calculated one from the Alexandria database", "space_group": "Pccm", "cell": {"a": 7.155, "b": 7.245, "c": 8.513}, "sites": [["K", "2e", 0, 0, 0.25], ["Tl", "2h", 0.5, 0.5, 0.25], ["Hg", "2c", 0, 0.5, 0], ["Se", "4q", 0.2426, 0.258, 0]]}}, "notes_on_the_results": {"notes": ["Through its 4 Se, Tl shares edges with 2 Tl. That count leaves out K and Hg.", "The formation energy is relative to bcc K, hcp Tl, solid Hg and trigonal Se.", "No moments survive from a start with parallel spins.", "The band gap is indirect, from the zone-boundary point k = (0, 0.5, 0) to a point near k = (0, 0.19, 0). At their nearest, the two edges' k-points lie 0.26 Å⁻¹ apart. The least direct gap lies at the zone-boundary point k = (0, 0.5, 0). Here k is in the reciprocal axes of the conventional cell."], "on_the_method": {"known_error": "On compounds with a large volume per atom in our tests, it missed measured formation enthalpies by 0.06 eV per atom and volumes by 1.7% on average. Its competing phases and elements may have used any of our builds. Put on one zero, their energies agreed within 0.13 meV per atom in nine of ten, but about one magnetic run in fifty ended in another state."}}, "run_times": {"relaxation_and_ground_state": ["The learned potential PET-MAD, first guess at the structure, which DFT may not use (10 atoms): 15 s on 4 vCPUs (AMD EPYC).", "Our DFT code, r²SCAN+rVV10 single point, 2 runs (10 atoms): 13 s (3×3×3 k-mesh) and 29 s (24 k-points, spin-polarised) on 4 vCPUs (Intel Xeon).", "Our DFT code, r²SCAN+rVV10 relaxation (10 atoms, 24 k-points, 7 steps): 42 s on 4 vCPUs (Intel Xeon).", "Our DFT code, r²SCAN+rVV10 relaxation (10 atoms, 96 k-points, 2 steps): 10 s on 16 vCPUs (Intel Xeon).", "Our DFT code, r²SCAN+rVV10 single point with band energies, 2 runs (10 atoms, 24 k-points): 10 s (bands at 35 k-points) and 11 s (bands at 55 k-points) on 16 vCPUs (Intel Xeon).", "Our DFT code, r²SCAN+rVV10 single point with band energies (10 atoms, 24 k-points, bands at 6 k-points): 24 s on 4 vCPUs (Intel Xeon).", "Our DFT code, r²SCAN+rVV10+SOC single point with band energies, 2 runs (10 atoms, 3×3×3 k-mesh): 17 s (bands at 14 k-points) and 23 s (with a search for the band edges over many further k-points) on 16 vCPUs (Intel Xeon).", "Together these used 27 vCPU-minutes."]}}